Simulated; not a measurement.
{"formula": "K5Np2F12", "space_group": "C2/m", "property": "relaxed structure and formation energy", "method": {"name": "r²SCAN", "program": "dft", "known_error": "On compounds of Pa to Cm in our tests, with or without rVV10, it missed over 50 measured formation enthalpies by 0.07 to 0.08 eV per atom and 147 volumes by 2.2% on average."}, "notes": ["A learned potential took the relaxation's first steps, and DFT finished it. No distortion of lower symmetry was looked for, except any that an order of spins or orbitals brings, so the crystal may be unstable against one.", "The values with spin–orbit coupling rest on a further run, with no atom moved and the spins started along c. All the others leave it out. With Pa to Cm we haven't tested the coupling's effect on the formation energy against measurement, and it can differ much between functionals and between programs.", "The hull is built from a list of measured and predicted phases of these elements, in the same method. Most of those were relaxed by a learned potential and then loosely by DFT, which in a few left the potential's cell as it was.", "In our tests the cohesive energies of Th to Cm missed by up to 1 eV per atom.", "A label such as K1 counts that element's sites, in the structure's order.", "The formation energy is relative to bcc K, α-Np and F₂ molecules.", "Our list of phases has no other structure of this formula, so none was compared.", "A partly filled 5f shell has several states in r²SCAN, and a calculation can end in one that is up to 0.1 eV per atom above the lowest, with another gap and another ranking of the magnetic orders.", "The moments on neptunium are the spins alone, without the orbital moment, which opposes the spin and is usually as large or larger. The real moments on neptunium, and their order, may be quite different, or they may vanish.", "Neptunium has no stable isotope, so this crystal is radioactive.", "Its two gaps alone don't show whether spin–orbit coupling has inverted the bands.", "r²SCAN can give a metal moments that are too large, or that the real one lacks, and can choose the wrong order."], "caution": "Some of these results are doubtful; see the notes after them.", "structure": {"cell": {"a": 13.776, "b": 8.1, "c": 6.46, "beta": 97.17}, "sites": [["K", "2a", 0, 0, 0], ["K", "4i", 0.2295, 0, 0.467], ["K", "4i", 0.3636, 0, 0.9921], ["Np", "4h", 0, 0.2542, 0.5], ["F", "4i", 0.0686, 0, 0.6471], ["F", "4i", 0.4775, 0, 0.6932], ["F", "8j", 0.101, 0.203, 0.2515], ["F", "8j", 0.1479, 0.3055, 0.687]], "relaxed_in": "r²SCAN", "before_relaxation": {"source": "a calculated one from the Alexandria database", "space_group": "C2/m", "cell": {"a": 13.836, "b": 8.222, "c": 6.545, "beta": 97.4}, "sites": [["K", "2a", 0, 0, 0], ["K", "4i", 0.2303, 0, 0.4612], ["K", "4i", 0.3641, 0, 0.9907], ["Np", "4h", 0, 0.2536, 0.5], ["F", "4i", 0.069, 0, 0.6455], ["F", "4i", 0.4764, 0, 0.6888], ["F", "8j", 0.0997, 0.2057, 0.2524], ["F", "8j", 0.1467, 0.3024, 0.6914]]}}, "values": {"formation_energy_eV_per_atom": -3.507, "energy_above_hull_meV_per_atom": 43, "cohesive_energy_eV_per_atom": 4.74, "band_gap_eV": 0.0, "states_at_fermi_level_per_eV_per_atom": 0.49, "unenhanced_sommerfeld_coefficient_mJ_per_K2_per_mol_of_atoms": 1.15, "density_g_per_cm3": 4.17, "volume_Å3_per_atom": 18.82, "magnetic_order": "ferromagnetic", "kind_of_order_is_decided_in_this_method": false, "net_moment_μB_per_formula_unit": 7.0, "formation_energy_with_spin_orbit_eV_per_atom": -3.495, "band_gap_with_spin_orbit_eV": 0.05, "dimensions_of_bonding": 3, "is_polar": false, "nearest_neighbours_Å": {"Np–F": 2.27, "K–F": 2.57}, "neighbours": {"K1": "6 F (2 at 2.57 and 4 at 2.59 Å)", "K2": "7 F (5 at 2.60 to 2.68 and 2 at 3.13 Å) [1 more F at 3.54 Å]", "K3": "6 F at 2.62 to 2.95 Å", "Np": "8 F at 2.27 to 2.41 Å", "F1 and F2": "2 Np at 2.39 to 2.41 Å and 2 K at 2.57 to 2.80 Å", "F3": "1 Np at 2.29 Å and 3 K (1 at 2.59, 1 at 2.68 and 1 at 2.95 Å)", "F4": "1 Np at 2.27 Å and 3 K (1 at 2.60, 1 at 2.62 and 1 at 3.13 Å)"}, "shortest_distances_of_other_pairs_Å": {"K–K": 3.65, "K–Np": 3.8, "Np–Np": 3.98}, "lowest_mixture_of_other_formulas": [{"formula": "K5NpF9", "space_group": "Cmc2_1", "share_of_atoms": 0.789, "formation_energy_eV_per_atom": -3.372, "structure_is_by_analogy": true}, {"formula": "NpF3", "space_group": "P6_3cm", "share_of_atoms": 0.21, "formation_energy_eV_per_atom": -4.219, "structure_is_by_analogy": true}], "energy_above_that_mixture_meV_per_atom": 43}, "notes_on_the_results": {"notes": ["The states at the Fermi level are averaged over about 0.1 eV. Its bands overlap so little that this average may be what gives it most of them, so they and the Sommerfeld coefficient are only rough.", "Through its 8 F, Np shares edges with 2 Np. That count leaves out K.", "The magnetic order is undecided, since the lowest states are too close to rank with confidence.", "A distortion to a lower symmetry shifts atoms by up to 0.02 Å, which is averaged out in the structure that is given.", "Any gap is under 0.05 eV, as the valence and conduction bands touch or nearly do. They are at most 0.04 eV apart. r²SCAN puts the filled 5f levels of neptunium too high and the empty ones too low, which can close a gap, and then makes its magnetic order unreliable. Such salts are usually insulators, so the real crystal may well have a gap."]}, "run_times": {"relaxation_and_ground_state": ["The learned potential PET-OMat, first guess at the structure, which DFT may not use (19 atoms): 9 s on 4 vCPUs (Intel Xeon).", "r²SCAN single point (19 atoms, 30 k-points, spin-polarised): 98 s on 4 vCPUs (Intel Xeon).", "r²SCAN single point, 25 runs (spin-polarised): from 24 s (38 atoms, 48 k-points, light settings) to 27 min (38 atoms, 40 k-points, light settings) on 16 vCPUs, summing to 1.8 h.", "r²SCAN relaxation, 3 runs (spin-polarised): from 6.9 min (19 atoms, 120 k-points, 8 steps) to 25 min (38 atoms, 60 k-points, 6 steps) on 16 vCPUs (Intel Xeon), summing to 45 min.", "r²SCAN single point with band energies, 2 runs (19 atoms, 270 k-points, spin-polarised): 6.1 min (bands at 74 k-points) and 6.2 min (bands at 359 k-points) on 16 vCPUs (Intel Xeon).", "r²SCAN single point with density of states (19 atoms, 60 k-points, 480-point k-mesh for the density of states, spin-polarised): 69 s on 16 vCPUs (AMD EPYC).", "r²SCAN+SOC single point with density of states (19 atoms, 60 k-points, 480-point k-mesh for the density of states): 9.5 min on 16 vCPUs (AMD EPYC).", "r²SCAN+SOC single point with band energies, 2 runs (19 atoms, 60 k-points): 9.3 min (bands at 18 k-points) and 24 min (with a search for the band edges over many further k-points) on 16 vCPUs (Intel Xeon).", "Together these used 56 vCPU-hours."]}}